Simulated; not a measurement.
{"formula": "Ba7Pt(BO3)6", "space_group": "R-3", "property": "electric field gradients and quadrupole couplings", "method": {"name": "r²SCAN", "program": "dft", "known_error": "In our tests on 74 crystals, 83 quadrupole couplings of various elements lay typically 10% from the measured ones, and within 25% four times in five, though small ones can be far off."}, "notes": ["The gradients are for atoms at rest. Vzz is the tensor's principal value of largest size. A coupling is the size of eQVzz/h, for the isotope's tabulated quadrupole moment Q (Stone, IAEA, INDC(NDS)-0833, 2021). A site's number counts its element's sites in the structure's order.", "Spin–orbit coupling is left out, which can move the gradients at and beside Pt. In our tests it moved some heavy elements' by next to nothing, and Bi's in Bi₂Se₃ by over half.", "The remaining notes are on the crystal's structure and ground state.", "In our tests on compounds of Rh, Ir, Pd, Pt or Au with oxygen or a halogen, the gap in r²SCAN was typically 30 to 50% narrower than HSE06's, which may itself be too wide.", "With spin–orbit coupling a gap in r²SCAN is usually too narrow, so it needn't be nearer the real one than the gap without."], "caution": "Some of these results are doubtful; see the notes after them.", "values": {"sites": {"Ba1": {"Vzz_1e21_V_per_m2": -14.0, "asymmetry": 0.0, "isotope": "137Ba", "quadrupole_coupling_size_MHz": 79.6, "highest_NQR_line_MHz": 39.8}, "Ba2": {"Vzz_1e21_V_per_m2": -13.5, "asymmetry": 0.89, "isotope": "137Ba", "quadrupole_coupling_size_MHz": 77.2, "highest_NQR_line_MHz": 43.4}, "Pt": {"Vzz_1e21_V_per_m2": null}, "B": {"Vzz_1e21_V_per_m2": 2.55, "asymmetry": 0.38, "Vzz_axis": "at 90° to its shortest bond (to O)", "isotope": "11B", "quadrupole_coupling_size_MHz": 2.5, "highest_NQR_line_MHz": 1.28}, "O1": {"Vzz_1e21_V_per_m2": -5.5, "asymmetry": 0.61, "isotope": "17O", "quadrupole_coupling_size_MHz": 3.4, "highest_NQR_line_MHz": 0.96}, "O2": {"Vzz_1e21_V_per_m2": 11.9, "asymmetry": 0.43, "isotope": "17O", "quadrupole_coupling_size_MHz": 7.34, "highest_NQR_line_MHz": 2.13}, "O3": {"Vzz_1e21_V_per_m2": -6.24, "asymmetry": 0.65, "isotope": "17O", "quadrupole_coupling_size_MHz": 3.86, "highest_NQR_line_MHz": 1.08}}}, "structure": {"cell": {"a": 13.09, "c": 9.503}, "sites": [["Ba", "3a", 0, 0, 0], ["Ba", "18f", 0.0347, 0.4668, 0.2995], ["Pt", "3b", 0, 0, 0.5], ["B", "18f", 0.0561, 0.1879, 0.2555], ["O", "18f", 0.0092, 0.2536, 0.2048], ["O", "18f", 0.0261, 0.1481, 0.3964], ["O", "18f", 0.0346, 0.8668, 0.1809]], "relaxed_in": "r²SCAN", "starting_structure": "a guess, made by putting other elements into another crystal's structure, and relaxing or resizing it with learned potentials"}, "ground_state": {"method": "r²SCAN", "program": "dft", "energy_above_hull_meV_per_atom": 0, "magnetic_order": "none"}, "notes_on_the_results": {"notes": ["In 10²¹ V/m², Vzz comes out as +0.6 (asymmetry 0.00) at Pt. That isn't given as a value, since it's what is left of large parts that cancel, on which our codes have disagreed.", "By Löwdin's projections, B's p orbital along the axis of Vzz holds 0.56 electrons, and the two across it 0.65 each on average. These counts move charge from anions to cations, so they compare only between sites with like neighbours, and to about 0.03 electron. In our tests an imbalance of under 0.2 electron followed the gradient poorly.", "Where the asymmetry is near 1, Vzz's sign and axis say little."]}, "run_times": {"this_property": ["r²SCAN single point with electric field gradients (32 atoms, 100 k-points): 14 s on 16 vCPUs (AMD EPYC).", "r²SCAN single point (32 atoms, 100 k-points): 24 s on 16 vCPUs (AMD EPYC).", "Together these used 10 vCPU-minutes."]}}